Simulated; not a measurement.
{"formula": "Ba3B2N4", "space_group": "P2_12_12_1", "property": "lattice thermal conductivity", "of": {"temperature_K": 300}, "method": {"name": "the phonons' Boltzmann equation with three-phonon, four-phonon and isotope scattering, and wave-like tunnelling between branches, on forces from r²SCAN", "program": "The DFT code, phono3py 4.13 and FourPhonon 1.3, with our own scripts for the force constants", "known_error": "In our test of r²SCAN near 300 K on 7 crystals with such strongly damped phonons, it was typically a factor of 1.4 from the measured value, and mostly too low."}, "notes": ["The conductivity is a mean over directions, for the perfect lattice as it is at 0 K, whether or not that survives to this temperature.", "The force constants were fitted to the forces in 70 randomly displaced supercells, with Born charges found by perturbation theory with r²SCAN.", "The strongest bonds set the cubic forces' share, which says little of a loosely held atom.", "The carriers' medians are weighted by the heat that each mode carries, and that of the free path needn't be the product of the other two. These medians follow whichever modes still carry the heat, so more scattering can raise them.", "Branches are counted from the lowest at each wavevector.", "The phonons' mesh has 165 wavevectors, and a listed mode's share of the heat is that of all its equivalent wavevectors together. The modes nearest Γ also stand for the longer waves that the mesh misses, so their shares, and those of the lowest frequencies, depend on the mesh. The four-phonon rates are sampled at random, so the lifetime and share of a mode that is scattered mostly that way can be far off.", "Tunnelling between branches is in the conductivity, and is left out of the shares of the heat and of the medians.", "An element's sites are numbered in the order in which the structure lists them.", "Wavevectors q are in the reciprocal axes of the conventional cell.", "The remaining notes are on the crystal's structure and ground state.", "The gap in r²SCAN is typically 20 to 30% too narrow, by our tests."], "caution": "Some of these results are doubtful; see the notes after them.", "values": {"conductivity_W_per_m_K": 1.0, "conductivity_by_axis_W_per_m_K": {"a": 1.3, "b": 0.98, "c": 0.89}, "isotopically_pure_conductivity_W_per_m_K": 1.0, "conductivity_in_100_nm_grains_W_per_m_K": 0.92, "conductivity_by_axis_within_one_100_nm_grain_W_per_m_K": {"a": 1.1, "b": 0.87, "c": 0.79}, "frequency_below_which_heat_is_carried_in_100_nm_grains_cm-1": {"50%": 39, "90%": 109}, "percent_of_heat_by_the_lowest_three_branches_in_100_nm_grains": 53, "lattice_thermal_diffusivity_mm2_per_s": 0.65, "isochoric_heat_capacity_MJ_per_m3_K": 1.61, "heat_carriers": {"median_free_path_nm": 12, "median_speed_km_per_s": 1.7, "median_lifetime_ps": 6.5, "percent_of_heat_capacity_that_carries_half_the_heat": 0.79}, "frequency_below_which_heat_is_carried_cm-1": {"50%": 33, "90%": 99}, "percent_of_heat_by_frequency_cm-1": {"0 to 20": 13, "20 to 40": 47, "40 to 60": 17, "60 to 80": 8, "80 to 100": 5, "100 to 120": 3, "120 to 140": 1, "140 to 160": 0, "160 to 180": 0, "over 180": 5}, "percent_of_heat_by_branch": {"1": 26, "2": 21, "3": 13, "4": 7, "5": 3, "6": 2, "7 to 108": 28}, "modes_that_carry_the_most_heat": [{"branch": 1, "at": "q = (1/11, 1/5, 1/3)", "equivalent_wavevectors": 8, "frequency_cm-1": 23, "speed_km_per_s": 2.0, "lifetime_ps": 19, "percent_of_heat": 4.5}, {"branch": 3, "at": "q = (1/11, 0, 0)", "equivalent_wavevectors": 2, "frequency_cm-1": 29, "speed_km_per_s": 4.0, "lifetime_ps": 13, "percent_of_heat": 4.4}, {"branch": 3, "at": "q = (0, 1/5, 0)", "equivalent_wavevectors": 2, "frequency_cm-1": 27, "speed_km_per_s": 4.2, "lifetime_ps": 12, "percent_of_heat": 3.5}, {"branch": 2, "at": "q = (1/11, 0, 1/3)", "equivalent_wavevectors": 4, "frequency_cm-1": 21, "speed_km_per_s": 2.0, "lifetime_ps": 22, "percent_of_heat": 3.1}, {"branch": 1, "at": "q = (1/11, 0, 1/3)", "equivalent_wavevectors": 4, "frequency_cm-1": 20, "speed_km_per_s": 1.9, "lifetime_ps": 22, "percent_of_heat": 2.9}, {"branch": 1, "at": "q = (0, 0, 1/3)", "equivalent_wavevectors": 2, "frequency_cm-1": 14, "speed_km_per_s": 1.7, "lifetime_ps": 36, "percent_of_heat": 2.5}, {"branch": 1, "at": "q = (1/11, 1/5, 0)", "equivalent_wavevectors": 4, "frequency_cm-1": 20, "speed_km_per_s": 2.0, "lifetime_ps": 17, "percent_of_heat": 2.4}, {"branch": 1, "at": "q = (0, 1/5, 0)", "equivalent_wavevectors": 2, "frequency_cm-1": 10, "speed_km_per_s": 1.7, "lifetime_ps": 47, "percent_of_heat": 2.3}], "heat_capacity_weighted_anharmonic_linewidth_percent_of_frequency": 5.6, "cubic_forces_at_classical_thermal_displacements_percent_of_harmonic": 18, "four_phonon_percent_of_heat_carrying_phonons_scattering": 22, "tunnelling_percent_of_conductivity": 36}, "structure": {"cell": {"a": 4.261, "b": 11.063, "c": 14.795}, "sites": [["Ba", "4a", 0.0982, 0.1878, 0.386], ["Ba", "4a", 0.1488, 0.4628, 0.8296], ["Ba", "4a", 0.2263, 0.345, 0.093], ["B", "4a", 0.0952, 0.0002, 0.0209], ["B", "4a", 0.234, 0.1421, 0.7614], ["N", "4a", 0.0678, 0.3995, 0.4954], ["N", "4a", 0.0912, 0.2466, 0.7422], ["N", "4a", 0.148, 0.9662, 0.2839], ["N", "4a", 0.2142, 0.1112, 0.0367]], "relaxed_in": "r²SCAN", "starting_structure": "a measured one from the Crystallography Open Database"}, "ground_state": {"method": "r²SCAN", "program": "dft", "energy_above_hull_meV_per_atom": 0, "magnetic_order": "none"}, "notes_on_the_results": {"notes": ["The conductivity would be 19% higher without four-phonon scattering, and unchanged in the relaxation-time approximation.", "Our own correction for the longest sound waves, which phono3py's mesh samples poorly, gives 10% of the conductivity.", "The grains' walls are taken to scatter every phonon. The conductivity in grains includes 0.38 W/(m K) of tunnelling, which was calculated again with the walls' scattering added to the modes' widths. The values by axis within one grain include tunnelling.", "Tunnelling isn't calculated again for the mean values without four-phonon scattering and with one isotope of each element, but is held at 0.38 W/(m K).", "By the fitted force constants, the lowest optical mode at Γ is 31 cm⁻¹, with 89% of its kinetic energy on Ba (34% on Ba3 and 30% on Ba2); and the lowest mode of the waves that double the cell, at q = (0, 0, 1/2), is 20 cm⁻¹, moving the atoms mostly along b, with 85% of its kinetic energy on Ba (31% on Ba3 and 28% on Ba2) and 11% on N. Under 40 cm⁻¹ the fit can be off by tens of cm⁻¹, and can hide a weak instability. A mode can be low because its atoms are heavy, so these shares needn't show which atom is held most loosely.", "At 300 K its phonons are strongly damped. Heat then also shifts their frequencies, which is left out, and can change the value by a third or more.", "A separate calculation of its harmonic spectrum, by frozen waves, found no imaginary mode at its own wavevectors."]}, "run_times": {"this_property": ["Drawing of randomly displaced supercells: 4 s on 4 vCPUs (AMD EPYC).", "r²SCAN single point, 74 runs: from 8 s (108 atoms, 1 k-point) to 43 s (180 atoms, 3 k-points) on 16 vCPUs (AMD EPYC), summing to 22 min.", "r²SCAN DFPT permittivity and Born charges with their ground state (36 atoms, 12 k-points, further k-points of its own for the field's response): 38 s on 16 vCPUs (AMD EPYC).", "phono3py and FourPhonon, phonon Boltzmann transport with three-phonon scattering and randomly sampled four-phonon processes, after a fit of force constants to given forces (36 atoms, 165 three-phonon q-points): 12 min on 16 vCPUs (AMD EPYC).", "Together these used 9.1 vCPU-hours."]}}